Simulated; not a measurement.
{"formula": "KIO4", "space_group": "I4_1/a", "property": "relaxed structure and ground state", "method": {"name": "HSEsol", "program": "dft", "in_general": "The crystal is relaxed with density functional theory in a plane-wave PAW code, using HSEsol, a hybrid of PBEsol with a quarter of exact exchange at short range, with spin. DFT starts from a learned potential's guess (PET-MAD or PET-OMat) where that lies near the starting structure, and from the starting structure too where the guess goes far. A few collinear magnetic orders are tried wherever a moment survives, and the relaxation keeps the starting symmetry unless such an order lowers it. All this is at 0 K, for perfectly ordered crystals, without zero-point energy, spin–orbit coupling, a Hubbard U or long-range dispersion forces. Here r²SCAN relaxes each crystal first and searches its magnetic orders. HSEsol then relaxes it again on a coarser k-mesh, and its energy is corrected to the usual mesh by the change that r²SCAN shows between the two. In HSE06, where we tested it, that leaves an error of about 2 meV per atom in an insulator, and up to 20 in a metal. Where both functionals give a crystal no moments and a gap of over 0.15 eV, and r²SCAN shows that the coarser mesh displaces its structure, that is corrected in the same way.", "caveats": ["HSEsol keeps HSE06's screening length, which HSE06's authors chose partly by its agreement with 13 solids' measured band gaps, and this crystal may have been among them."]}, "structure": {"origin_choice": 2, "cell": {"a": 5.721, "c": 12.297}, "sites": [["K", "4a", 0, 0.25, 0.125], ["I", "4b", 0, 0.25, 0.625], ["O", "16f", 0.1355, 0.0342, 0.705]], "relaxed_in": "HSEsol", "starting_structure": "a calculated one from the Materials Project", "before_relaxation": {"space_group": "I4_1/a", "origin_choice": 2, "cell": {"a": 5.732, "c": 12.448}, "sites": [["K", "4a", 0, 0.25, 0.125], ["I", "4b", 0, 0.25, 0.625], ["O", "16f", 0.1337, 0.0309, 0.7048]]}}, "values": {"volume_Å3_per_atom": 16.77, "density_g_per_cm3": 3.8, "formation_energy_eV_per_atom": -0.674, "band_gap_eV": 4.54, "least_direct_gap_eV": 4.54, "magnetic_order": "none"}, "notes_on_the_results": {"notes": ["Relaxed KIO₄: space group I4_1/a, 12 atoms in the primitive cell, 16.77 Å³ per atom, 3.80 g/cm³", "Neighbours: K has 8 O (4 at 2.76 and 4 at 2.82 Å) [KO₈ triangular dodecahedron]. I has 4 O at 1.76 Å [IO₄ tetrahedron]. O has 1 I at 1.76 Å and 2 K at 2.76 and 2.82 Å.", "Formation energy: −0.674 eV per atom, from bcc K (space group Im-3m), solid I₂ (space group Cmce) and O₂ molecules.", "Magnetism: no moments.", "r²SCAN had relaxed the crystal to 17.16 Å³ per atom.", "Band gap (HSEsol): 4.54 eV, direct, at Γ. The valence bands are as high at a point near k = (0.14, 0.19, 0.07), to within 0.01 eV. On this structure r²SCAN's gap is 3.32 eV, and its least direct gap is 3.33 eV. Here k is in the reciprocal axes of the conventional cell."]}, "run_times": {"this_calculation": ["r²SCAN single point, 4 runs (12 atoms): from 4 s (16 k-points) to 28 s (4×4×4 k-mesh, spin-polarised) on 4 vCPUs (Intel Xeon), summing to 54 s.", "r²SCAN relaxation (12 atoms, 4×4×4 k-mesh, 6 steps): 40 s on 4 vCPUs (Intel Xeon).", "HSEsol relaxation (12 atoms, 16 k-points, 5 steps): 78 s on 16 vCPUs (AMD EPYC).", "r²SCAN single point with band energies, 2 runs (12 atoms, 4×4×4 k-mesh): 7 s (bands at 13 k-points) and 13 s (bands at 63 k-points) on 4 vCPUs (Intel Xeon).", "HSEsol single point with band energies (12 atoms, 32 k-points, bands at 1 k-point): 20 s on 16 vCPUs (AMD EPYC).", "Together these used 34 vCPU-minutes."]}}